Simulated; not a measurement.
{"formula": "CePt2Sn2", "space_group": "P4/nmm", "property": "Mössbauer parameters", "of": {"nucleus": "119Sn"}, "method": {"name": "r²SCAN", "program": "dft", "known_error": "In our tests its isomer shifts missed 27 measured ones by 0.12 mm/s on average, and its splittings were typically a quarter off, and too large for tin(II)."}, "notes": ["The parameters are for atoms at rest. Velocities are for the γ ray of 23.87 keV. The splitting has the sign of eQVzz, for the excited level's tabulated quadrupole moment Q of −132 mb (Stone, IAEA, INDC(NDS)-0833, 2021). A site's number counts its element's sites in the structure's order.", "The hyperfine field rests on the calculated magnetic order, leaves out its orbital and dipolar parts, and isn't given as a value. At Sb in Pd₂MnSb it was 15% too large (Phys. Rev. C 13, OSTI 7362589).", "The isomer shift is against CaSnO₃ or SnO₂, from the density at the nucleus by a straight line that is fitted to the measured shifts of 27 sites. How well it ranks similar crystals hasn't been tested.", "Spin–orbit coupling is left out, which can move the gradients at and beside Ce, Pt and Sn. In our tests it moved some heavy elements' by next to nothing, and Bi's in Bi₂Se₃ by over half.", "The gradients are those of the magnetic state, whose order, uneven filling of the orbitals or slight distortion can give a site a gradient or an asymmetry that the structure's symmetry forbids.", "The remaining notes are on the crystal's structure and ground state.", "A real form can lie above another if it is made at high pressure or temperature. DFT can also misrank two forms, as r²SCAN puts rutile above anatase, and hcp Co above bcc.", "r²SCAN leaves the 4f electron of trivalent Ce at the Fermi level, which can make an insulator a metal. A partly filled 4f shell has several states in r²SCAN, and a calculation can end in one that is up to 0.1 eV per atom above the lowest.", "r²SCAN can give a metal moments that are too large, or that the real one lacks, and can choose the wrong order."], "caution": "The crystal's structure or ground state is in some doubt; see the notes after the results.", "values": {"sites": {"Sn1": {"isomer_shift_mm_per_s": 1.57, "quadrupole_splitting_mm_per_s": 0.75, "Vzz_1e21_V_per_m2": -9.05, "asymmetry": 0, "Vzz_axis": "along c", "contact_hyperfine_field_T": null}, "Sn2": {"isomer_shift_mm_per_s": 1.54, "quadrupole_splitting_mm_per_s": 0.12, "Vzz_1e21_V_per_m2": -1.43, "asymmetry": 0, "Vzz_axis": "along c (towards a neighbouring Pt)", "contact_hyperfine_field_T": null}}, "mean_isomer_shift_mm_per_s": 1.56}, "structure": {"origin_choice": 2, "cell": {"a": 4.605, "c": 10.615}, "sites": [["Ce", "2c", 0.25, 0.25, 0.2419], ["Pt", "2a", 0.75, 0.25, 0], ["Pt", "2c", 0.25, 0.25, 0.6275], ["Sn", "2b", 0.75, 0.25, 0.5], ["Sn", "2c", 0.25, 0.25, 0.8724]], "relaxed_in": "r²SCAN", "starting_structure": "a measured one from the Crystallography Open Database"}, "ground_state": {"method": "r²SCAN", "program": "dft", "energy_above_hull_meV_per_atom": 23, "magnetic_order": "ferromagnetic", "kind_of_order_is_decided_in_this_method": false}, "notes_on_the_results": {"notes": ["At Sn1 the calculation gives a contact hyperfine field of −4.3 T, counted as positive along the crystal's net spin moment.", "At Sn2 the calculation gives a contact hyperfine field of −4.7 T, counted as positive along the crystal's net spin moment.", "By Löwdin's projections, Sn1's valence shell holds 1.37 s and 2.81 p electrons, of which the p orbital along the axis of Vzz holds 1.05 electrons, and the two across it 0.88 each on average; Sn2's valence shell holds 1.39 s and 2.90 p electrons, of which the p orbital along the axis of Vzz holds 0.95 electrons, and the two across it 0.97 each on average. These counts move charge from anions to cations, so they compare only between sites with like neighbours, and to about 0.03 electron. In our tests an imbalance of under 0.2 electron followed the gradient poorly. In a few test crystals an s electron was worth about +3.6 mm/s of shift, and a p electron −0.4.", "The remaining notes are on the crystal's structure and ground state.", "The crystal lies 23 meV per atom above another structure of this formula, one built by analogy in space group P2_1/m.", "The magnetic order is undecided, since the lowest states are too close to rank with confidence."]}, "run_times": {"this_property": ["r²SCAN single point with electric field gradients, 2 runs (10 atoms, spin-polarised): 88 s (784 k-points) and 2.9 min (1,690 k-points) on 16 vCPUs (AMD EPYC).", "r²SCAN single point (10 atoms, 384 k-points, spin-polarised): 53 s on 16 vCPUs (AMD EPYC).", "Together these used 83 vCPU-minutes."]}}